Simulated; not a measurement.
{"formula": "GaAl7O12", "space_group": "R-3", "property": "spin–orbit splittings at the band edges", "method": {"name": "r²SCAN with spin–orbit coupling", "program": "dft", "known_error": "In our tests on 11 semiconductors with no atom heavier than tellurium, r²SCAN's split-off energies were typically 5% under the measured ones (in Carrier and Wei, arXiv:cond-mat/0403409), while its gaps are usually too narrow, and its spin splittings have had only one test against measurement (Sakano et al., arXiv:1205.3005)."}, "notes": ["The bands, and so the gap, were made self-consistent with spin–orbit coupling, with no atom moved.", "The crystal has an inversion, which with time reversal keeps every level twofold, so no band's spins are split.", "Coordinates of k are in the reciprocal axes of the conventional cell.", "The remaining notes are on the crystal's structure and ground state.", "The gap in r²SCAN is typically 20 to 30% too narrow, by our tests."], "structure": {"cell": {"a": 9.575, "c": 13.056}, "sites": [["Ga", "6c", 0, 0, 0.1435], ["Al", "6c", 0, 0, 0.3511], ["Al", "18f", 0.0017, 0.5011, 0.1475], ["Al", "18f", 0.0024, 0.5004, 0.3514], ["O", "18f", 0.0005, 0.347, 0.7513], ["O", "18f", 0.0025, 0.1565, 0.2523], ["O", "18f", 0.0138, 0.179, 0.5833], ["O", "18f", 0.0139, 0.8276, 0.0815]], "relaxed_in": "r²SCAN", "starting_structure": "an ordered model of a disordered alloy, made by putting other elements into a structure from the Materials Project or the Crystallography Open Database and relaxing it with the learned potential PET-OMat"}, "values": {"r²SCAN_gap_without_the_coupling_eV": 6.36, "r²SCAN_gap_with_the_coupling_eV": 6.36, "valence_top_at": "near k = (0.25, 0.21, 0.04)", "conduction_bottom_at": "Γ", "valence_spin_splitting_meV": 0, "valence_spin_splitting_coefficient_α_eV_Å": 0, "conduction_spin_splitting_meV": 0, "conduction_spin_splitting_coefficient_α_eV_Å": 0}, "ground_state": {"method": "r²SCAN", "program": "dft", "energy_above_hull_meV_per_atom": 8, "magnetic_order": "none"}, "notes_on_the_results": {"notes": ["Without the coupling, neither edge is a threefold level that lies clear of the other bands, so no split-off energy is given."]}, "run_times": {"this_property": ["r²SCAN+SOC single point with band energies (40 atoms, 32 k-points, with a search for the band edges over many further k-points): 23 s on 16 vCPUs (AMD EPYC)."]}}